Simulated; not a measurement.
{"property": "hyperfine couplings of a paramagnetic defect, as ESR and ENDOR would see them", "host": "β-Si₃N₄", "formula": "Si3N4", "defect": "Y on a site of Si", "symbol": "Y_Si", "charge": -2, "spin_S": "1/2", "method": "Every coupling is calculated by DFT, and not measured, in the plane-wave PAW program VASP 6.6.1 (a patched build), with the tensors as in Szász, Hornos, Marsman and Gali (Phys. Rev. B 88, 075202). Each is under its method's name: the screened hybrid HSE06; DD-PBE0, an unscreened hybrid with a share of 1/ε∞ = 0.248 of exact exchange (with ε∞ from r²SCAN in our DFT code); the meta-GGA r²SCAN; or the GGA PBEsol. With less exact exchange a trapped carrier tends to spread further. The cell has 168 sites, on r²SCAN's lattice from our DFT code, with the Γ point alone, a cutoff of 400 eV and the PAW files N, Si_GW and Y_sv. The starting structure and the spin came from an earlier search over sites, shapes and spins, in r²SCAN and HSE06 in our DFT code. HSE06 relaxed it at that spin, aiming at forces under 0.05 eV/Å. Each method was then made self-consistent at that one structure and spin, from HSE06's orbitals. The contact term includes VASP's perturbative term for the core's polarisation at N, which VASP finds with a GGA's potential in every method. It leaves out the frozen core's polarisation at Si and Y. The calculation is scalar-relativistic, with no spin–orbit coupling, and so has no g shift and no orbital term. It has no vibrations either. Nuclear spins, moments and abundances are from EasySpin's table, after Stone (IAEA INDC(NDS)-0658 and 0650).", "lab_check": "Couplings of a host's own d metal, or of a guest like it, with spin in its d shell are hardly checked, and may be as poor as those of other transition metals. For transition-metal guests' own nuclei, the method missed its check against 28 measured couplings: HSE06's median error in a coupling's size was 39%, with 8 within 30%. DD-PBE0's was 39%, r²SCAN's 51% and PBEsol's 48%. Even the 16 d³ and d⁵ ions of V to Fe, which have little orbital moment, were all too small in size in HSE06, by 30 to 57%. The 5 d⁷ and d⁸ ions of Co, Ni and Cu, whose orbital term is left out, were all too large, by 15 to 216%. For nuclei other than transition-metal guests' own, the method passed its check against 73 measured couplings of 45 centres: HSE06's median error in a coupling's size was 7%, with 65 within 30%. DD-PBE0's was 7%, r²SCAN's 10% and PBEsol's 19%. HSE06's median error in 16 measured quadrupole couplings' sizes was 8%, and 58 of 71 centres had the point group of their source's model. Signs weren't checked, and many of the measured values were read from abstracts or from others' tables. Another 8 measured centres have no finished calculation.", "known_error": "In tests in HSE06 on a few centres, the largest coupling of the atom with the most spin changed by up to 7% in a cell twice as large (5 centres, in SiC, AlN, Si₃N₄ and HfO₂), by up to 3% with a higher cutoff and finer grids (9 centres), and by under 1% when relaxed further (10). In the first two of those tests, weaker couplings changed by up to 11% and 6%. All of those were at the Γ point. For five more centres in smaller cells of InGaZnO₄, In₂O₃ and ZnO, three of them at a mean-value point, the higher cutoff and finer grids changed none by over 4%. In narrower gaps the spin reaches further, and the errors are larger: for Se⁺ in Si, in PBEsol, 512 sites on a mesh changed the nearest Si's coupling by about 20%, and a weaker one by over a factor of two. Each PAW file was tested on a few small radicals or free ions, against all-electron X2C in PySCF in the same functional, with the coupling's operator by our own code. Each isotope below has VASP's error in a for the worst test with s-like spin, and for the worst with pure p or d spin, whose a comes from polarisation alone, where there was such a test. Those errors are percentages of the all-electron HSE06 value, and a positive one lies on the side away from zero. With p or d spin, much of r²SCAN's and PBEsol's difference from HSE06 in a is this error in the core's treatment, so b and the atoms' spins compare the functionals more fairly. The field gradients weren't tested in that way. Quadrupole couplings of B, Zn, Ga, Ge and In may be somewhat off. Searching 47 defects again, with three times the random moves, found a state that was over 0.1 eV lower at 5 of their 154 stable charges (3%), all in oxides.", "definitions": "Couplings are for H = S·A·I, with the state's whole spin S, and include the sign of the isotope's magnetic moment. The isotropic part a is the contact term. The axial part b is half of the dipolar principal value of largest size, so an axial tensor has a + 2b along its axis and a − b across it. At g = 2, 28.0 MHz splits a line by 1 mT. Vzz is the electric field gradient's principal value of largest size, and η is |Vxx − Vyy|/|Vzz|. In the methods other than HSE06, b and Vzz are from the principal values whose axes lie nearest to HSE06's. An atom's spin is the net spin, in electrons, of all the space that is nearer to it than to any other atom, so a vacancy's is shared among its neighbours. The parts by angular momentum are those within its PAW sphere, which misses much of a diffuse orbital and can take in some of a neighbour's. Places are in Å from the defect's middle. They and the axes are in the Cartesian frame of the primitive cell below. A small v is a vacancy.", "notes": ["In the search this charge was never the lowest, at any Fermi level in the gap, so it would be seen only out of equilibrium, as after light or irradiation.", "Spin lies in the d shell of Y. Except in high-spin d⁵ and octahedral d³, the missing orbital term can change its couplings by up to a factor of three, or even their sign."], "structure_in_HSE06": {"in_words": "One Y lies 0.30 Å from a 4-fold site of Si, with 5 N at 2.11 to 2.75 Å.", "atoms_as_element_x_y_z_spin": ["Y 0.00 0.00 0.00 0.24", "N 0.68 0.66 -1.88 0.04", "N 0.68 0.66 1.89 0.04", "N -0.56 -2.06 0.01 0.01", "N -2.02 0.84 0.00 0.01"]}, "spin_on_all_atoms_by_element": {"HSE06": {"N": 0.32, "Si": 0.45, "Y": 0.24}, "DD-PBE0": {"N": 0.32, "Si": 0.45, "Y": 0.24}, "r²SCAN": {"N": 0.32, "Si": 0.45, "Y": 0.23}, "PBEsol": {"N": 0.33, "Si": 0.46, "Y": 0.22}}, "isotopes": {"⁸⁹Y": {"I": "1/2", "γ/2π_MHz/T": -2.095, "natural_abundance_percent": 100.0, "tests_on_radicals": {"with pure d spin": "none", "with s-like spin": {"all_electron_a_in_HSE06_MHz": -782, "VASP's_error_percent": {"HSE06": 3, "r²SCAN": 4, "PBEsol": 3}}, "VASP's_error_in_b_in_HSE06_percent": 8}}, "²⁹Si": {"I": "1/2", "γ/2π_MHz/T": -8.465, "natural_abundance_percent": 4.6832, "tests_on_radicals": {"with s-like spin": {"all_electron_a_in_HSE06_MHz": -416, "VASP's_error_percent": {"HSE06": 1, "r²SCAN": -5, "PBEsol": 2}}, "with pure p spin": {"all_electron_a_in_HSE06_MHz": -145, "VASP's_error_percent": {"HSE06": 3, "r²SCAN": -15, "PBEsol": 8}}, "VASP's_error_in_b_in_HSE06_percent": -1}}, "¹⁴N": {"I": "1", "γ/2π_MHz/T": 3.078, "Q_barn": 0.02044, "natural_abundance_percent": 99.632, "tests_on_radicals": {"with s-like spin": {"all_electron_a_in_HSE06_MHz": 127, "VASP's_error_percent": {"HSE06": 2, "r²SCAN": 13, "PBEsol": 5}}, "with pure p spin": {"all_electron_a_in_HSE06_MHz": 26.2, "VASP's_error_percent": {"HSE06": 6, "r²SCAN": 67, "PBEsol": 22}}, "VASP's_error_in_b_in_HSE06_percent": 3}}}, "about_the_shells": "No symmetry was imposed on the runs. The approximate point group has those of the crystal's operations that keep the nearby atoms within 0.07 Å (0.2 Å in a flexible network, if its bonds match), and the main spins and their couplings within 15%, in HSE06 or on a mesh if one was run. Spins and tensors are averaged over it, since the supercell and its k-point often have less symmetry than the defect. Where they split like nuclei by more than that, the group found is too low. A shell is the nuclei of one element that lie about as far from the defect's middle and whose principal values match within about 5% of the largest, by symmetry or by chance. Its values are their mean, and its place, neighbours and axis are those of one of them. Only the defect's own atoms, those with the most spin and the most strongly coupled are given, and none that lies nearly as close to the defect's image in the next cell. The values are for one frozen structure, whose spin can be gathered on fewer atoms than ESR finds. A real centre that hops or tunnels between like distortions shows their average, and one on another of the host's sites may differ.", "approximate_point_group": "Cs", "shells": [{"nucleus": "⁸⁹Y", "count": 1, "role": "the defect's own and the one with the most spin in HSE06", "place_Å": "0.00 0.00 0.00", "neighbours": "5 N at 2.11 to 2.75 Å", "spin_on_each_atom": {"HSE06": 0.237, "DD-PBE0": 0.237, "r²SCAN": 0.229, "PBEsol": 0.217}, "spin_in_its_sphere_in_HSE06": {"s": 0.007, "p": 0.043, "d": 0.208, "f": 0.01}, "isotropic_a_MHz": {"HSE06": -18.8, "DD-PBE0": -19.0, "r²SCAN": -15.4, "PBEsol": -16.2}, "axial_b_MHz": {"HSE06": -6.36, "DD-PBE0": -6.47, "r²SCAN": -6.23, "PBEsol": -5.9}, "principal_values_in_HSE06_MHz": [-31.5, -13.6, -11.3], "axis_of_b_in_HSE06": "0.87 0.49 0.00"}, {"nucleus": "²⁹Si", "count": 1, "place_Å": "1.73 4.30 0.00", "from_the_nearest_atom_with_the_most_spin_Å": 4.63, "neighbours": "4 N at 1.71 to 1.74 Å", "spin_on_each_atom": {"HSE06": 0.027, "DD-PBE0": 0.027, "r²SCAN": 0.029, "PBEsol": 0.026}, "spin_in_its_sphere_in_HSE06": {"s": 0.01, "p": 0.013, "d": 0.002}, "isotropic_a_MHz": {"HSE06": -98.9, "DD-PBE0": -98.6, "r²SCAN": -107, "PBEsol": -104}, "axial_b_MHz": {"HSE06": -5.02, "DD-PBE0": -5.05, "r²SCAN": -5.18, "PBEsol": -4.37}, "principal_values_in_HSE06_MHz": [-109, -94.1, -93.6], "axis_of_b_in_HSE06": "-0.34 0.94 0.00"}, {"nucleus": "²⁹Si", "count": 2, "place_Å": "-0.29 0.09 -3.05", "from_the_nearest_atom_with_the_most_spin_Å": 3.07, "neighbours": "4 N at 1.62 to 1.76 Å", "spin_on_each_atom": {"HSE06": 0.013, "DD-PBE0": 0.013, "r²SCAN": 0.013, "PBEsol": 0.013}, "spin_in_its_sphere_in_HSE06": {"s": 0.006, "p": 0.007, "d": 0.001}, "isotropic_a_MHz": {"HSE06": -59.1, "DD-PBE0": -59.0, "r²SCAN": -61.0, "PBEsol": -60.3}, "axial_b_MHz": {"HSE06": -2.57, "DD-PBE0": -2.58, "r²SCAN": -2.58, "PBEsol": -2.36}, "principal_values_in_HSE06_MHz": [-64.3, -56.6, -56.5], "axis_of_b_in_HSE06": "0.52 0.55 0.65"}, {"nucleus": "¹⁴N", "count": 1, "place_Å": "1.94 2.61 0.00", "from_the_nearest_atom_with_the_most_spin_Å": 3.25, "neighbours": "3 Si at 1.71 to 1.76 Å", "spin_on_each_atom": {"HSE06": 0.077, "DD-PBE0": 0.078, "r²SCAN": 0.079, "PBEsol": 0.07}, "spin_in_its_sphere_in_HSE06": {"s": 0.015, "p": 0.024}, "isotropic_a_MHz": {"HSE06": 49.6, "DD-PBE0": 49.7, "r²SCAN": 53.0, "PBEsol": 43.5}, "core's_part_of_a_in_HSE06_MHz": -0.92, "axial_b_MHz": {"HSE06": 2.04, "DD-PBE0": 2.05, "r²SCAN": 2.16, "PBEsol": 1.87}, "principal_values_in_HSE06_MHz": [53.6, 47.6, 47.4], "axis_of_b_in_HSE06": "0.41 0.91 0.00", "quadrupole_coupling_eQVzz/h_MHz": {"HSE06": -1.95, "DD-PBE0": -1.96, "r²SCAN": -1.88, "PBEsol": -1.84}, "η_in_HSE06": 0.23}, {"nucleus": "²⁹Si", "count": 2, "place_Å": "1.98 1.58 1.43", "from_the_nearest_atom_with_the_most_spin_Å": 2.9, "neighbours": "4 N at 1.65 to 1.81 Å", "spin_on_each_atom": {"HSE06": 0.161, "DD-PBE0": 0.161, "r²SCAN": 0.159, "PBEsol": 0.144}, "spin_in_its_sphere_in_HSE06": {"s": 0.002, "p": 0.029, "d": 0.025}, "isotropic_a_MHz": {"HSE06": -8.54, "DD-PBE0": -8.37, "r²SCAN": -13.5, "PBEsol": -12.0}, "axial_b_MHz": {"HSE06": -12.1, "DD-PBE0": -12.1, "r²SCAN": -12.3, "PBEsol": -11.4}, "principal_values_in_HSE06_MHz": [-32.7, 3.65, 3.42], "axis_of_b_in_HSE06": "0.15 0.57 0.80"}, {"nucleus": "¹⁴N", "count": 2, "place_Å": "0.68 0.66 1.89", "from_the_nearest_atom_with_the_most_spin_Å": 2.11, "neighbours": "2 Si at 1.62 to 1.65 Å and 1 Y at 2.11 Å", "spin_on_each_atom": {"HSE06": 0.038, "DD-PBE0": 0.039, "r²SCAN": 0.038, "PBEsol": 0.035}, "spin_in_its_sphere_in_HSE06": {"s": 0.003, "p": 0.006}, "isotropic_a_MHz": {"HSE06": 9.99, "DD-PBE0": 10.0, "r²SCAN": 11.6, "PBEsol": 8.43}, "core's_part_of_a_in_HSE06_MHz": -0.31, "axial_b_MHz": {"HSE06": 1.09, "DD-PBE0": 1.1, "r²SCAN": 1.1, "PBEsol": 0.95}, "principal_values_in_HSE06_MHz": [12.2, 9.03, 8.77], "axis_of_b_in_HSE06": "0.76 0.18 -0.62", "quadrupole_coupling_eQVzz/h_MHz": {"HSE06": -1.56, "DD-PBE0": -1.57, "r²SCAN": -1.59, "PBEsol": -1.5}, "η_in_HSE06": 0.93}, {"nucleus": "²⁹Si", "count": 1, "place_Å": "3.51 6.67 0.02", "from_the_nearest_atom_with_the_most_spin_Å": 7.54, "neighbours": "4 N at 1.72 to 1.73 Å", "spin_on_each_atom": {"HSE06": 0.003, "DD-PBE0": 0.003, "r²SCAN": 0.004, "PBEsol": 0.004}, "spin_in_its_sphere_in_HSE06": {"s": 0.001, "p": 0.001}, "isotropic_a_MHz": {"HSE06": -10.2, "DD-PBE0": -10.0, "r²SCAN": -12.1, "PBEsol": -14.7}, "axial_b_MHz": {"HSE06": -0.55, "DD-PBE0": -0.55, "r²SCAN": -0.61, "PBEsol": -0.62}, "principal_values_in_HSE06_MHz": [-11.3, -9.67, -9.58], "axis_of_b_in_HSE06": "-0.37 0.93 0.00"}, {"nucleus": "²⁹Si", "count": 2, "place_Å": "4.94 1.23 -1.45", "from_the_nearest_atom_with_the_most_spin_Å": 5.29, "neighbours": "4 N at 1.70 to 1.74 Å", "spin_on_each_atom": {"HSE06": 0.007, "DD-PBE0": 0.007, "r²SCAN": 0.007, "PBEsol": 0.007}, "spin_in_its_sphere_in_HSE06": {"s": 0.001, "p": 0.002, "d": 0.002}, "isotropic_a_MHz": {"HSE06": -9.44, "DD-PBE0": -9.5, "r²SCAN": -9.88, "PBEsol": -7.78}, "axial_b_MHz": {"HSE06": -0.76, "DD-PBE0": -0.76, "r²SCAN": -0.82, "PBEsol": -0.8}, "principal_values_in_HSE06_MHz": [-11.0, -8.89, -8.47], "axis_of_b_in_HSE06": "0.55 0.60 0.59"}], "agreement_between_methods": {"about": "Each is against HSE06. The overlap is 1 − Σ|s − s′|/Σ(|s| + |s′|) over all atoms, and is 1 where their spins are the same. The counts and the mean are over the shells above that have a principal value of 5 MHz or more in HSE06, and the mean is of the changes' sizes, in the principal value whose axis lies nearest to that of HSE06's largest. DD-PBE0 has nearly HSE06's share of exact exchange in this host, so their agreement is little test.", "DD-PBE0": {"overlap_of_the_atoms'_spins": 1.0, "shells_with_the_same_sign_of_a": "8 of 8", "same_strongest_shell": true, "mean_change_in_the_largest_principal_value_percent": 1}, "r²SCAN": {"overlap_of_the_atoms'_spins": 0.98, "shells_with_the_same_sign_of_a": "8 of 8", "same_strongest_shell": true, "mean_change_in_the_largest_principal_value_percent": 10}, "PBEsol": {"overlap_of_the_atoms'_spins": 0.93, "shells_with_the_same_sign_of_a": "8 of 8", "same_strongest_shell": true, "mean_change_in_the_largest_principal_value_percent": 13}}, "host_crystal": {"space_group": "P6_3/m", "primitive_cell_Å": ["0.0000 0.0000 -2.9061", "3.8027 -6.5865 0.0000", "-7.6055 0.0000 0.0000"], "supercell_matrix": [[0, 2, 1], [0, 1, -1], [-4, -1, 0]], "nearest_image_Å": 13.2}, "run_times": ["a rough start in PBEsol or PBEsol+U, an HSE06 relaxation, and the couplings in HSE06 and then in the three other methods, in VASP (168 atoms): 4,187 s on 16 vCPUs (AMD EPYC)."]}